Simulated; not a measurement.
{"formula": "Mn3Sb(PO4)4", "space_group": "Pm", "property": "orbital make-up of the electronic states", "method": {"name": "r²SCAN+U (U = 1.7 eV on Mn), with Löwdin's projections of the states", "program": "our DFT code", "known_error": "In our tests on eleven compounds of Cr to Ni, VASP's U, which acts on other orbitals than our DFT code's, gave the d states 1 to 9 points more of the valence edge, in one made the lowest empty state another band's, and moved the d states' centre up by up to 0.4 eV and the anion's p down by up to 0.6 in the five where those were compared, while another choice of orbitals often changes a share by 10 to 60% of itself."}, "notes": ["Our DFT code projects the states on free atoms' orbitals, made orthogonal by Löwdin's method, and our own script averages over energy, so counts and shares are approximate.", "A shell's centre is the mean energy of the middle 80% of its filled states, over all its element's atoms, and its marks are the means around their 10% and 90% points. Its count includes its share of the bonds, so a formally empty shell has one too.", "Energies are from the valence-band top, and states are counted down to −12 eV, or −17 for Sb 5s. A shell may have gaps between its marks, so its centre is a mean and needn't be a level. Weight in a distant band can pull a mark far out, and the centre too.", "The U lowers the filled states of the shell that it acts on and raises the empty ones, so these figures depend on its size.", "The shares of the highest filled and the lowest empty state are means over any states that are degenerate with them. Those within 0.3 eV can differ, since a flatter band nearby can outweigh that state.", "The rest of the states lies in shells that aren't named, such as most elements' outer s, or in no orbital, as between the atoms. Most metals' empty p shells aren't projected on, so their neighbours' counts and shares take in part of that weight.", "These states are calculated without spin–orbit coupling, which would split Sb 5p.", "The remaining notes are on the crystal's structure and ground state.", "In our tests on oxides of divalent Mn or Ni, the gap in r²SCAN with a U was mostly too narrow, by up to 1.8 eV.", "r²SCAN+U can choose the wrong magnetic order, or give one to a crystal that really has none."], "caution": "Some of these results are doubtful; see the notes after them.", "values": {"filled_shells": {"Mn 3d": {"electrons_per_atom": 5.1, "centre_eV": -3.14, "lower_mark_eV": -6.2, "upper_mark_eV": -0.8}, "Sb 5s": {"electrons_per_atom": 0.8, "centre_eV": -12.1, "lower_mark_eV": -13.3, "upper_mark_eV": -7.0}, "Sb 5p": {"electrons_per_atom": 1.1, "centre_eV": -8.65, "lower_mark_eV": -10.9, "upper_mark_eV": -5.4}, "P 3p": {"electrons_per_atom": 1.0, "centre_eV": -6.9, "lower_mark_eV": -8.9, "upper_mark_eV": -3.9}, "O 2p": {"electrons_per_atom": 5.0, "centre_eV": -4.85, "lower_mark_eV": -8.4, "upper_mark_eV": -2.2}}, "shares_within_0.3_eV_of_the_valence_band_top_percent": {"Mn 3d": 58, "O 2p": 36, "P 3p": 1, "the rest": 5}, "shares_within_0.3_eV_of_the_conduction_band_bottom_percent": {"O 2p": 33, "Mn 3d": 33, "Sb 5s": 18, "P 3p": 2, "Sb 5p": 1, "the rest": 13}, "shares_of_the_highest_filled_state_percent": {"Mn 3d": 59, "O 2p": 35, "P 3p": 1, "the rest": 5}, "shares_of_the_lowest_empty_state_percent": {"Sb 5s": 38, "O 2p": 32, "Mn 3d": 4, "P 3p": 3, "Sb 5p": 2, "the rest": 20}}, "structure": {"cell": {"a": 4.871, "b": 5.96, "c": 9.88, "beta": 89.39}, "sites": [["Mn", "1a", 0, 0, 0], ["Mn", "1a", 0.3376, 0, 0.5055], ["Mn", "1b", 0.5001, 0.5, 0.949], ["Sb", "1b", 0.8454, 0.5, 0.4316], ["P", "1a", 0.5473, 0, 0.821], ["P", "1a", 0.8225, 0, 0.3007], ["P", "1b", 0.0312, 0.5, 0.1299], ["P", "1b", 0.2633, 0.5, 0.6246], ["O", "1a", 0.1217, 0, 0.33], ["O", "1a", 0.2339, 0, 0.8508], ["O", "1a", 0.573, 0, 0.667], ["O", "1a", 0.749, 0, 0.1534], ["O", "1b", 0.1175, 0.5, 0.2881], ["O", "1b", 0.2457, 0.5, 0.7726], ["O", "1b", 0.5686, 0.5, 0.5759], ["O", "1b", 0.7239, 0.5, 0.1318], ["O", "2c", 0.1699, 0.2953, 0.0642], ["O", "2c", 0.1032, 0.305, 0.5496], ["O", "2c", 0.6935, 0.2021, 0.8861], ["O", "2c", 0.6721, 0.2058, 0.3765]], "relaxed_in": "r²SCAN+U (U = 1.7 eV on Mn)", "starting_structure": "a calculated one from the Materials Project"}, "ground_state": {"method": "r²SCAN+U", "program": "our DFT code", "energy_above_hull_meV_per_atom": 77, "magnetic_order": "antiferromagnetic"}, "notes_on_the_results": {"notes": ["What a shell has below the lowest energy that is counted, as in the 2s bands of N, O and F, is left out, so its count can be short. That limit may run through a band here, so the marks and centres of Sb 5p may depend on it.", "The remaining notes are on the crystal's structure and ground state.", "The crystal's relaxation moved far from the starting structure.", "The electrons with a U may settle in several states, and this is the lowest that a search found in this cell."]}, "run_times": {"this_property": ["Our DFT code, r²SCAN+U single point with density of states (48 atoms, 45 k-points, 360-point k-mesh for the density of states, spin-polarised): 7.3 min on 16 vCPUs (AMD EPYC)."]}}